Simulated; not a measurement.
{"formula": "Cs5AgAs2", "space_group": "R-3m", "property": "effective masses", "method": {"name": "r²SCAN+rVV10 without spin–orbit coupling or phonons, as the bare bands' conductivity masses, averaged over each edge's carriers at 300 K", "program": "The DFT code and BoltzTraP2 26.3.1", "known_error": "In our tests against HSE06 with spin–orbit coupling, r²SCAN's mean masses were 8% off for the electrons of 12 semiconductors and 13% off for the holes of nine, which were mostly too light."}, "notes": ["A carrier's mass is the harmonic mean over directions.", "The distance to the next band is the least at one k-point, among the states within 0.1 eV of the edge.", "Coordinates of k are in the reciprocal axes of the conventional cell.", "The remaining notes are on the crystal's structure and ground state.", "The gap in r²SCAN+rVV10 is typically 20 to 30% too narrow, by our tests."], "caution": "Some of these results are doubtful; see the notes after them.", "values": {"electron_mass_mₑ": 0.53, "electron_masses_by_direction_mₑ": {"in the ab plane": 0.62, "along c": 0.42}, "electron_density_of_states_mass_mₑ": 0.9, "effective_density_of_conduction_states_at_300_K_per_cm3": 2.2e+19, "conduction_bottom_at": "zone-boundary point k = (0, 0, 1.5)", "distance_to_the_next_conduction_band_eV": 0.0, "hole_mass_mₑ": 0.99, "hole_masses_by_direction_mₑ": {"in the ab plane": 1.1, "along c": 0.85}, "hole_density_of_states_mass_mₑ": 1.9, "effective_density_of_valence_states_at_300_K_per_cm3": 6.8e+19, "valence_top_at": "zone-boundary point k = (0.5, 0, 0.5)", "distance_to_the_next_valence_band_eV": 0.2}, "structure": {"cell": {"a": 6.181, "c": 28.396}, "sites": [["Cs", "3a", 0, 0, 0], ["Cs", "6c", 0, 0, 0.1359], ["Cs", "6c", 0, 0, 0.2826], ["Ag", "3b", 0, 0, 0.5], ["As", "6c", 0, 0, 0.4114]], "relaxed_in": "r²SCAN+rVV10", "starting_structure": "a calculated one from the Alexandria database"}, "ground_state": {"method": "r²SCAN+rVV10", "program": "dft", "energy_above_hull_meV_per_atom": 0, "magnetic_order": "none"}, "notes_on_the_results": {"notes": ["Two bands meet at the conduction bottom, to within 5 meV.", "HSE06 puts the conduction bottom at Γ, so the electrons' masses may differ from these."]}, "run_times": {"this_property": ["r²SCAN+rVV10 single point with band energies (8 atoms, 32 k-points, bands at 28 k-points): 18 s on 4 vCPUs (Intel Xeon).", "r²SCAN+rVV10 single point with band energies, 5 runs (8 atoms, 32 k-points): from 9 s (bands at 244 k-points) to 20 s (bands at 320 k-points) on 16 vCPUs (Intel Xeon), summing to 71 s.", "BoltzTraP2, band interpolation and Boltzmann transport (8 atoms, 4 bands, 526 irreducible k-points): 10 s on 4 vCPUs (AMD EPYC).", "Together these used 21 vCPU-minutes."]}}